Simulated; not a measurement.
{"material": "amorphous SiO₂/largely crystalline HfO₂ with an oxide layer of 50% Bi and 50% Ca", "family": "dipole layers between amorphous silica and largely crystalline hafnia", "design": {"dopant": "Ca", "codopant": "Bi", "share": 50}, "added_cations_1e14_per_cm2": {"Bi": 3.63, "Ca": 3.63}, "method": "Learned potentials made this structure. NEP89 quenched the two films, and PET-MAD relaxed them, and then, with every mass set to 25 u, melted the middle of the stack at 5000 K, held it at 3200 K for 4.5 ps, cooled it to 1400 K in 9 ps and then to 100 K, and relaxed it. r²SCAN at 500 eV (PAW, Γ point, dipole correction) then relaxed it for up to 12 steps, towards 0.12 eV/Å. Atoms tagged 0 stayed where the potentials put them, and those tagged 2 moved as one body. The undoped stacks' and crystalline oxides' values were calculated beforehand in the DFT code, with the same PAW files. A threshold shift is the vacuum step of a blank, which is the same stack with a layer of HfO₂, less this stack's.", "check_against_measurements": "This method missed its check: for six elements, differences between mean shifts were 0.32 V off, where 0.25 was allowed and predicting no change gives 0.44. That supports a large change's direction, and not its size. The other quantities are unchecked. No measured shift was compared for Bi. No measured shift was compared for Ca.", "limits": "There is no silicon channel, gate metal or fixed charge, and the layer was put at the interface by hand. The potentials have no explicit long-range electrostatics. PET-MAD's energies favour large dipoles more than r²SCAN's do, so it probably exaggerates differences between layers. The slab's free faces can set its gap. The melt's height is fixed by an assumed volume for each oxide, which the added thickness mostly repeats.", "note": "This is one small glass. Its step scatters from glass to glass by 0.6 to 1.2 V, depending on the layer, so only the mean of many is a prediction. A state's shares are as the DFT code divides it among the atoms, and another division would give other shares.", "zero_of_the_shifts": "The blank only adds HfO₂ to HfO₂, which should shift nothing, yet its vacuum step lies 0.26 ± 0.05 V from that of the stack with no layer, for an unknown cause. So the zero of these shifts is unsure by about that much, and those from the blank were mostly more negative than the measured ones.", "threshold_shift_of_all_cells_V": {"mean": -0.897, "standard_error": 0.081, "cells": 127, "mean_from_the_stack_with_no_layer": -0.626}, "r2SCAN": {"vacuum_step_hafnia_less_silica_eV": -1.566, "slab_gap_eV": 3.423, "highest_filled_state_shares": {"O": 0.94, "Si": 0.04, "Hf": 0.0, "Bi": 0.0, "Ca": 0.02}, "lowest_empty_state_shares": {"O": 0.46, "Si": 0.01, "Hf": 0.08, "Bi": 0.42, "Ca": 0.03}, "threshold_shift_V": -0.288, "largest_force_left_eV_per_angstrom": 0.085, "dopants": {"Bi": {"effective_coordination_number": 4.23, "oxygen_bond_angstrom": 2.231, "share_of_its_oxygens_on_Si": 0.39, "share_of_its_oxygens_on_Hf": 0.67}, "Ca": {"effective_coordination_number": 4.34, "oxygen_bond_angstrom": 2.279, "share_of_its_oxygens_on_Si": 0.68, "share_of_its_oxygens_on_Hf": 0.42}}, "Si_O_Si_bridges": 42, "oxygens_on_one_Si": 12, "O_O_bonds": 0}, "structure_from_the_learned_potentials": {"cell_angstrom": [10.5, 10.5, 29.0], "elements": "O O O O O O O O O O Si O O Si O Si O Si Si Si O O Si O Si Si O O O O O O O O O Si Si Si Si O O O O Si Si Si Si O O O O O O Si O Si Si Si O Si Si O O O Si O O O O O O O Hf O O Hf O O O Hf Hf O Hf O Hf Hf Hf Hf O Hf O O Hf O O O Hf Hf Hf O O O O O O O O O O O O Hf Hf O Hf Hf O O O Hf O O Hf O O O O O Hf O O O O O O Hf O O Hf O O O O Hf O Bi O Bi Bi O Ca O O Ca O O O O Ca Ca Bi O", "tags": "000000101001100110010111001110000001011111110011010100101011101010111111111211222211112211212122112222211112221211221211111121212122122122112222111111111111111111", "positions_angstrom": [[5.554, 1.892, 6.182], [6.562, 4.452, 5.674], [10.26, 9.547, 7.62], [0.335, 1.472, 8.738], [4.855, 10.169, 7.547], [3.696, 0.195, 5.206], [9.575, 2.396, 11.135], [0.95, 10.071, 5.293], [7.648, 6.722, 12.937], [6.982, 8.707, 7.648], [5.445, 3.518, 6.476], [2.949, 6.487, 13.543], [4.231, 0.382, 11.897], [2.313, 3.588, 6.11], [0.058, 5.784, 7.885], [3.444, 7.137, 9.375], [10.35, 4.258, 18.049], [0.138, 5.9, 6.271], [1.889, 1.726, 8.342], [8.094, 10.121, 13.591], [4.656, 7.613, 8.452], [2.473, 8.444, 9.414], [7.718, 5.079, 12.927], [6.434, 4.281, 12.416], [2.177, 0.62, 5.666], [10.296, 10.442, 8.948], [5.377, 2.377, 13.676], [4.529, 8.438, 12.76], [6.975, 1.857, 11.407], [8.821, 9.131, 5.589], [3.919, 3.954, 6.018], [5.776, 3.847, 8.066], [0.394, 7.495, 5.921], [2.238, 0.575, 7.274], [6.264, 9.827, 5.406], [4.892, 9.999, 13.078], [7.304, 8.705, 6.034], [3.37, 1.636, 11.174], [0.853, 5.769, 9.27], [9.003, 4.709, 11.977], [8.777, 0.35, 9.669], [6.374, 5.636, 10.032], [3.846, 6.847, 10.959], [3.263, 7.499, 12.364], [7.601, 5.665, 6.116], [6.919, 4.729, 8.87], [8.432, 1.213, 11.005], [6.566, 9.866, 13.111], [7.612, 5.646, 7.739], [2.468, 5.879, 8.976], [9.173, 5.46, 5.67], [8.859, 0.435, 12.401], [2.057, 3.175, 7.657], [10.387, 9.056, 6.077], [0.445, 9.736, 10.247], [5.102, 0.3, 6.062], [4.417, 2.967, 14.902], [5.566, 8.991, 8.412], [0.304, 4.469, 10.077], [1.279, 8.402, 10.494], [5.828, 2.802, 12.14], [7.103, 7.134, 5.579], [9.211, 8.934, 13.852], [1.957, 2.213, 5.244], [9.365, 3.923, 10.584], [1.336, 4.87, 5.76], [5.873, 9.271, 9.94], [8.194, 3.824, 9.488], [4.518, 2.825, 11.211], [0.428, 7.048, 10.21], [2.909, 1.501, 9.599], [1.906, 8.348, 11.993], [4.8, 2.868, 18.369], [8.25, 9.562, 19.861], [8.286, 6.879, 20.11], [1.302, 7.169, 22.262], [2.94, 6.799, 18.139], [2.941, 1.546, 18.095], [8.302, 5.804, 23.738], [10.053, 4.504, 23.366], [4.805, 1.92, 22.265], [4.805, 5.801, 23.734], [10.108, 5.572, 19.656], [8.344, 1.633, 20.033], [1.349, 2.962, 18.622], [8.237, 8.098, 18.388], [6.551, 9.753, 23.364], [6.555, 4.508, 23.365], [6.423, 1.472, 18.162], [6.509, 0.169, 19.669], [6.551, 8.28, 21.972], [1.346, 4.36, 20.077], [1.302, 1.918, 22.266], [1.335, 6.899, 20.106], [1.301, 8.609, 23.787], [8.3, 0.551, 23.741], [4.776, 8.051, 18.29], [9.98, 0.308, 19.611], [10.05, 9.755, 23.365], [3.053, 3.03, 21.98], [10.053, 3.03, 21.978], [8.299, 8.61, 23.784], [4.806, 3.361, 23.791], [8.43, 7.728, 16.103], [4.719, 1.622, 20.075], [4.781, 6.875, 20.023], [8.321, 4.401, 19.717], [4.799, 0.551, 23.736], [10.053, 8.28, 21.975], [3.052, 8.282, 21.974], [0.965, 8.45, 16.257], [8.302, 7.168, 22.259], [3.069, 5.463, 19.698], [3.153, 9.337, 17.97], [4.802, 7.169, 22.26], [3.054, 4.504, 23.367], [1.332, 1.615, 20.179], [1.303, 5.8, 23.735], [4.792, 9.561, 19.848], [6.535, 5.435, 19.657], [9.54, 9.693, 17.776], [4.631, 4.581, 15.085], [1.371, 8.103, 18.271], [0.597, 0.575, 15.092], [8.303, 3.361, 23.791], [4.724, 7.229, 16.261], [10.05, 5.752, 21.779], [6.461, 9.309, 17.918], [8.303, 1.918, 22.266], [6.326, 4.207, 17.901], [1.302, 3.358, 23.794], [3.045, 0.503, 21.78], [4.807, 4.316, 19.916], [3.052, 5.753, 21.78], [10.048, 0.502, 21.781], [3.058, 0.193, 19.636], [4.802, 8.609, 23.788], [6.55, 0.503, 21.78], [9.922, 9.643, 15.834], [10.35, 1.623, 18.112], [1.299, 0.55, 23.739], [6.554, 5.753, 21.777], [6.555, 3.031, 21.977], [3.051, 9.756, 23.365], [4.916, 2.243, 16.273], [2.678, 0.602, 15.837], [10.06, 7.065, 18.262], [8.416, 2.928, 18.16], [9.323, 6.822, 14.445], [8.157, 0.314, 15.06], [6.258, 7.495, 11.126], [6.609, 6.803, 18.156], [3.043, 4.076, 18.079], [0.37, 1.792, 13.139], [1.198, 9.626, 19.599], [2.075, 1.894, 12.03], [2.838, 2.519, 14.818], [4.455, 10.342, 14.597], [6.187, 0.329, 16.169], [6.472, 5.722, 16.118], [3.127, 6.047, 15.632], [8.065, 4.866, 14.526]]}, "structure_after_r2SCAN": {"cell_angstrom": [10.5, 10.5, 29.0], "elements": "O O O O O O O O O O Si O O Si O Si O Si Si Si O O Si O Si Si O O O O O O O O O Si Si Si Si O O O O Si Si Si Si O O O O O O Si O Si Si Si O Si Si O O O Si O O O O O O O Hf O O Hf O O O Hf Hf O Hf O Hf Hf Hf Hf O Hf O O Hf O O O Hf Hf Hf O O O O O O O O O O O O Hf Hf O Hf Hf O O O Hf O O Hf O O O O O Hf O O O O O O Hf O O Hf O O O O Hf O Bi O Bi Bi O Ca O O Ca O O O O Ca Ca Bi O", "tags": "000000101001100110010111001110000001011111110011010100101011101010111111111211222211112211212122112222211112221211221211111121212122122122112222111111111111111111", "positions_angstrom": [[5.554, 1.892, 6.182], [6.562, 4.452, 5.674], [10.26, 9.547, 7.62], [0.335, 1.472, 8.738], [4.855, 10.169, 7.547], [3.696, 0.195, 5.206], [9.546, 2.35, 11.078], [0.95, 10.071, 5.293], [7.563, 6.571, 12.91], [6.982, 8.707, 7.648], [5.445, 3.518, 6.476], [2.858, 6.322, 13.37], [4.256, 0.228, 11.73], [2.313, 3.588, 6.11], [0.058, 5.784, 7.885], [3.419, 7.105, 9.309], [10.248, 3.966, 17.715], [0.138, 5.9, 6.271], [1.889, 1.726, 8.342], [8.113, 9.94, 13.391], [4.656, 7.613, 8.452], [2.443, 8.408, 9.355], [7.7, 4.943, 12.812], [6.431, 4.126, 12.318], [2.177, 0.62, 5.666], [10.296, 10.442, 8.948], [5.386, 2.173, 13.531], [4.535, 8.27, 12.682], [6.944, 1.742, 11.27], [8.821, 9.131, 5.589], [3.919, 3.954, 6.018], [5.776, 3.847, 8.066], [0.394, 7.495, 5.921], [2.238, 0.575, 7.274], [6.264, 9.827, 5.406], [4.932, 9.838, 12.884], [7.304, 8.705, 6.034], [3.374, 1.502, 11.102], [0.868, 5.73, 9.251], [9.004, 4.688, 11.861], [8.763, 0.314, 9.579], [6.41, 5.595, 10.067], [3.81, 6.762, 10.869], [3.235, 7.39, 12.269], [7.601, 5.665, 6.116], [6.919, 4.729, 8.87], [8.417, 1.156, 10.913], [6.602, 9.666, 12.877], [7.612, 5.646, 7.739], [2.463, 5.842, 8.896], [9.173, 5.46, 5.67], [8.869, 0.356, 12.284], [2.057, 3.175, 7.657], [10.387, 9.056, 6.077], [0.426, 9.707, 10.241], [5.102, 0.3, 6.062], [4.348, 2.738, 14.694], [5.566, 8.991, 8.412], [0.335, 4.402, 10.026], [1.274, 8.376, 10.462], [5.814, 2.669, 12.019], [7.103, 7.134, 5.579], [9.224, 8.751, 13.629], [1.957, 2.213, 5.244], [9.376, 3.871, 10.496], [1.336, 4.87, 5.76], [5.893, 9.259, 9.936], [8.199, 3.785, 9.412], [4.474, 2.728, 11.15], [0.449, 6.994, 10.218], [2.927, 1.435, 9.541], [1.934, 8.336, 11.947], [4.692, 2.592, 18.094], [8.143, 9.266, 19.556], [8.179, 6.568, 19.783], [1.187, 6.85, 21.936], [2.806, 6.516, 17.834], [2.822, 1.245, 17.761], [8.186, 5.485, 23.412], [9.937, 4.185, 23.041], [4.689, 1.601, 21.939], [4.689, 5.482, 23.408], [9.991, 5.26, 19.33], [8.25, 1.339, 19.715], [1.235, 2.672, 18.291], [8.141, 7.81, 18.077], [6.435, 9.434, 23.038], [6.44, 4.189, 23.039], [6.334, 1.212, 17.905], [6.405, -0.139, 19.366], [6.435, 7.962, 21.646], [1.23, 4.051, 19.759], [1.186, 1.6, 21.941], [1.212, 6.593, 19.782], [1.186, 8.29, 23.462], [8.185, 0.232, 23.416], [4.669, 7.772, 17.986], [9.883, 0.018, 19.312], [9.935, 9.436, 23.039], [2.938, 2.711, 21.655], [9.937, 2.712, 21.653], [8.184, 8.291, 23.458], [4.69, 3.042, 23.466], [8.327, 7.582, 15.874], [4.585, 1.318, 19.764], [4.666, 6.572, 19.695], [8.21, 4.09, 19.389], [4.683, 0.232, 23.411], [9.937, 7.961, 21.649], [2.937, 7.963, 21.649], [0.866, 8.169, 15.932], [8.186, 6.85, 21.934], [2.949, 5.166, 19.38], [3.028, 9.048, 17.672], [4.686, 6.85, 21.935], [2.938, 4.185, 23.041], [1.222, 1.321, 19.848], [1.188, 5.481, 23.41], [4.678, 9.262, 19.543], [6.426, 5.146, 19.334], [9.546, 9.362, 17.552], [4.536, 4.35, 14.85], [1.235, 7.826, 17.979], [0.545, 0.421, 14.915], [8.188, 3.042, 23.466], [4.596, 6.971, 15.987], [9.934, 5.433, 21.454], [6.355, 9.041, 17.623], [8.187, 1.599, 21.941], [6.204, 3.94, 17.6], [1.186, 3.039, 23.469], [2.929, 0.184, 21.455], [4.693, 4.023, 19.628], [2.937, 5.434, 21.455], [9.932, 0.183, 21.456], [2.942, -0.109, 19.326], [4.686, 8.29, 23.462], [6.434, 0.184, 21.455], [9.892, 9.474, 15.605], [10.231, 1.326, 17.788], [1.184, 0.231, 23.413], [6.438, 5.434, 21.452], [6.44, 2.712, 21.652], [2.935, 9.437, 23.04], [4.84, 2.0, 16.05], [2.649, 0.338, 15.575], [9.95, 6.737, 17.928], [8.302, 2.633, 17.819], [9.323, 6.636, 14.308], [8.141, 0.11, 14.873], [6.267, 7.459, 11.094], [6.505, 6.528, 17.841], [2.938, 3.792, 17.767], [0.363, 1.723, 13.052], [1.1, 9.323, 19.333], [2.079, 1.677, 11.968], [2.777, 2.287, 14.608], [4.508, 10.2, 14.392], [6.157, 0.11, 15.921], [6.36, 5.486, 15.808], [2.993, 5.774, 15.41], [8.094, 4.649, 14.384]]}, "run_times": ["melt and quench of 2 cells with the learned potential PET-MAD, 64 runs (162 atoms): 3,067 to 6,773 s each on 4 vCPUs (AMD EPYC, Intel Xeon).", "r²SCAN relaxation, 128 runs (162 atoms): 112 to 903 s each on 16 vCPUs (AMD EPYC, Intel Xeon).", "HSE06 single point, 4 runs (162 atoms): 463 to 796 s each on 16 vCPUs (AMD EPYC)."]}